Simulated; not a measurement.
{"formula": "CaB2C2", "space_group": "I4/mcm", "property": "point defect", "of": {"defect": "interstitial C"}, "method": {"name": "r²SCAN supercell at one k-point, searched from several starting structures in PBEsol, corrected for its size, and set against HSE06's band edges", "program": "VASP 6.6.1, with our DFT code for the band edges and the permittivity, and pydefect 0.10.1 for the correction", "known_error": "This sort of defect wasn't checked systematically, but donors' levels deeper than 0.1 eV were 0.4 eV from measured ones on average, and anion vacancies' 0.6 eV; formation energies were 0.5 eV off for Schottky and Frenkel pairs, nearly all in halides, and a like calculation of neutral oxygen vacancies was 0.8 eV off."}, "notes": ["Charges from +4 to −2 were calculated, in a supercell of 80 atoms whose images lie 10.6 Å apart. There, at one mean-value k-point, away from Γ, VASP relaxed 27 defect structures with PBEsol, and then, with r²SCAN, the best at each charge that the defect held. A relaxation stops, often at its first step in the second functional, once it is predicted to gain under 4 meV more in the first or 8 meV in the second, and that gain is counted. One that runs out of steps may have up to 50 meV left. The size correction (after Kumagai and Oba) uses a static permittivity of 16 to 20 by axis."], "caution": "Some of these results are doubtful; see the notes after them.", "structure": {"cell": {"a": 5.346, "c": 7.391}, "sites": [["Ca", "4a", 0, 0, 0.25], ["B", "8h", 0.1385, 0.6385, 0], ["C", "8h", 0.3404, 0.8404, 0]], "relaxed_in": "r²SCAN", "starting_structure": "a calculated one from the Materials Project"}, "values": {"host_band_gap_eV": 1.0, "stable_charges": null, "transition_levels": [{"charges": "+2/0", "above_valence_band_eV": null, "below_conduction_band_eV": null}, {"charges": "0/-1", "above_valence_band_eV": 0.8, "below_conduction_band_eV": 0.2}], "formation_energy_with_fermi_level_at_valence_band_top_eV": {"+3": 3.88, "+2": 3.48, "0": 3.74, "-1": 4.54, "-2": 5.76}, "formation_energy_with_fermi_level_in_mid_gap_eV": 3.74, "growth_for_these_energies": {"favours_the_defect": "most", "chemical_potentials_from_elements_at_0_K_eV": {"C": -0.05}, "in_equilibrium_with": ["solid CaB₂C₄ from our own calculations"]}, "opposite_growth": {"chemical_potentials_from_elements_at_0_K_eV": {"C": -0.5}, "in_equilibrium_with": ["elemental Ca", "solid CaB₄ from the Materials Project"], "adds_to_formation_energy_eV": 0.45}, "unpaired_electrons": {"+2": 0, "0": 0, "-1": 1}, "capture_of_a_carrier": {"charge_before": -1, "captures": "hole", "zero_phonon_line_eV": 0.8, "relaxation_energy_eV": 0.15, "mean_phonon_energy_meV": 84, "huang_rhys_factor": 1.8, "classical_barrier_to_nonradiative_capture_eV": 0.69, "emission_peak_if_radiative_eV": 0.65, "emission_width_at_300_K_eV": 0.28}}, "ground_state": {"method": "r²SCAN", "program": "our DFT code", "energy_above_hull_meV_per_atom": 0, "magnetic_order": "none"}, "notes_on_the_results": {"notes": ["Aligned by the mean electrostatic potential, HSE06's valence-band top lies 0.26 eV below r²SCAN's, and its conduction-band bottom 0.05 eV above r²SCAN's, whose gap is 0.68 eV with the supercell's settings. Unless it is said below, a deep level stays put while those edges move, so its depth changes by that edge's shift.", "At a charge of +2, it has 2 C at 1.37 Å and 1 B at 1.48 Å. At a charge of 0, it has 1 C at 1.43 Å and 3 B at 1.68 to 1.74 Å, and one C atom has moved 0.7 Å away from it. At a charge of −1, with one unpaired electron and 48% of the atoms' spin on four C, it has 1 C at 1.48 Å and 3 B at 1.69 Å, and one C atom has moved 0.8 Å away from it.", "At a charge of −2 it or the atoms near it can rearrange, but the best such structure that was found misses being stable by 0.22 eV where it comes nearest: it has 1 C at 1.52 Å and 3 B at 1.67 Å, and one C atom has moved 0.8 Å away from it.", "From its element at 0 K, whatever else that would form, it costs 0.05 eV less.", "At a charge of −1 the defect can capture a hole from the valence-band top, which frees 0.80 eV. The atoms then move, by 0.6 amu^½ Å in mass-weighted distance, and give 0.15 eV to phonons, so the emission peaks at 0.65 eV. Of that relaxation, 0.06 eV is the correction for the cell's size, mostly for the ions' polarisation beyond it. The motion and its forces are only those within the cell. By the forces that set off that motion, the phonons' mean energy is 84 meV, and so the Huang–Rhys factor is 1.8. That makes the band 0.27 eV wide at half its height in the cold, and 0.28 eV at 300 K. The two states' parabolas cross 0.69 eV up, which is the classical barrier to capture without light. Any error in HSE06's gap passes into these energies. Stiff modes rule the phonons' mean energy, so the Huang–Rhys factor is a lower bound. In our tests in GaN, this method's emission peaks were 0.15 to 0.9 eV too low.", "A separate search, for the crystal's doping limits, found this defect lower, with a formation energy at the valence-band top of 3.46 eV at a charge of +1. So which charges are stable isn't settled, nor is any level or energy that this undercuts.", "These numbers aren't settled, and are only for information. The charges that came out stable are +2, 0 and −1. With the Fermi level at the valence-band top, the formation energy came out at 3.64 eV at a charge of +1. Counted from the valence-band top, the runs put the level (+2/0) at 0.13 eV.", "With the Fermi level at the valence-band top, the formation energy is 4.52 eV at a charge of +4. By these runs that charge is never stable, and in a larger cell the defect may not keep it.", "At a charge of +3, where it isn't stable, the last carriers may be the band's own, which only so small a cell holds near the defect. Each charge's spin was chosen in PBEsol, at a k-point that splits degenerate levels, so a higher one may be the true one. Only its likeliest places were calculated, so a lower one may have been missed. Only the nearest neighbours are listed, so longer bonds may be left out.", "The remaining notes are on the crystal's structure and ground state.", "At its size, the gap in r²SCAN is typically 20 to 40% too narrow, by our tests, and can be under half the real one."]}, "run_times": {"this_property": ["Our DFT code, r²SCAN single point (10 atoms, 5×5×5 k-mesh): 6 s on 4 vCPUs (AMD EPYC).", "Our DFT code, HSE06 single point with band energies (10 atoms, 5×5×5 k-mesh, bands at 6 k-points): 40 s on 16 vCPUs (AMD EPYC).", "Our DFT code, r²SCAN single point with band energies (10 atoms, 6×6×6 k-mesh, bands at 4 k-points): 8 s on 4 vCPUs (AMD EPYC).", "Our DFT code, r²SCAN DFPT Γ-point phonons, permittivity and Born charges with their ground state (10 atoms, 192 k-points, 9×9×9 k-mesh for the density and further k-points of its own for the field's response): 22 s on 16 vCPUs (AMD EPYC).", "pydefect, finite-size charge corrections, 28 runs: 2 to 3 s each on 4 vCPUs, summing to 66 s.", "Its runs, timed or not, include those on the perfect crystal, and any on an element, but not those behind its hull of competing phases."]}}